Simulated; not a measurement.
{"material": "amorphous B₀.₉Si₀.₁O₁.₅₅ on Ge₇Sn", "family": "amorphous insulators on silicon, germanium and other cubic channels", "design": {"channel": "Ge7Sn", "host": "B", "guest": "Si", "share": 0.1, "nitrogen": 0}, "what": "one cell of amorphous B₀.₉Si₀.₁O₁.₅₅", "formula": "B46O79Si5", "method": "Quenched from the melt with the learned potential PET-MAD, which also gave the vibrations, and relaxed with its cell in r²SCAN (our DFT code). The gap with vibrations is from one snapshot, so its difference from the gap at rest is noisy. A gap is at Γ. It passes over one filled level for every 20 anions, and up to as many empty ones that are spread over fewer than ten atoms. The optical permittivity is from r²SCAN in VASP.", "check_against_measurements": {"summary": "This method failed its check, against internal photoemission from one group on 12 channels and photoemission from seven groups on silicon. Between channels, a change in the insulator's conduction edge over the channel's valence edge was 0.68 eV off (root mean square), where 0.5 was allowed and predicting no change gives 0.70. A change of insulator was 0.69 eV off for electrons, against 0.64, and 0.87 for holes, against 0.92. Without silica, both were about twice as far off as predicting no change. Against internal photoemission, the conduction edges of insulators other than silica lay 0.5 eV too low on silicon, on average, and 0.5 eV too high on germanium. Barriers for holes were 0.7 eV too high on average, and Al₂O₃'s and HfO₂'s on silicon 0.9 to 2.3 eV too high. Nine of the alloy channels weren't compared, SiGe among them. The channel's gap, which the barrier for electrons subtracts, is unchecked, as are the density, the permittivity and the bonds.", "properties": {}}, "caveats": ["By our own rule, a cell is partly crystallised if its cations' strongest Bragg peak is over half a perfect crystal's. Glassy ones have 0.15 to 0.4 of it, and some lie between.", "The hybrid's gaps of these glasses can miss those of real films by about 2 eV either way. Silica's is 9.9 eV against a measured 8.9 (Afanas'ev and Stesmans, 2000)."], "quench_ps": 13.8, "partly_crystallised": false, "density_g_cm3": 1.532, "optical_permittivity_zz": 1.917, "gap_ev": {"r2scan": 6.683, "hse06": 7.689, "dielectric_dependent_pbe0": 11.126, "dielectric_dependent_pbe0_with_vibrations": 10.665}, "cations": {"B": {"anions_around": 2.978, "median_bond_angstrom": 1.365}, "Si": {"anions_around": 4.0, "median_bond_angstrom": 1.614}}, "largest_force_left_ev_angstrom": 0.041, "structure_from_learned_potential": {"lattice_angstrom": [[12.581, 0.0, 0.0], [0.0, 12.581, 0.0], [0.0, 0.0, 12.581]], "sites_fractional": [["B", 0.9929, 0.9229, 0.5814], ["B", 0.509, 0.5343, 0.2455], ["B", 0.434, 0.0799, 0.4978], ["O", 0.0879, 0.5319, 0.0925], ["O", 0.6367, 0.5031, 0.4949], ["B", 0.1364, 0.7398, 0.348], ["B", 0.394, 0.4416, 0.6403], ["B", 0.2288, 0.4932, 0.913], ["O", 0.088, 0.9759, 0.5866], ["O", 0.4286, 0.1628, 0.8986], ["O", 0.8121, 0.391, 0.882], ["B", 0.331, 0.6217, 0.558], ["O", 0.4989, 0.9959, 0.9603], ["O", 0.4069, 0.656, 0.4854], ["O", 0.0119, 0.1965, 0.6869], ["O", 0.7983, 0.2703, 0.307], ["O", 0.2333, 0.6145, 0.1772], ["B", 0.4197, 0.5921, 0.3999], ["B", 0.7321, 0.3482, 0.2727], ["O", 0.3468, 0.5362, 0.6204], ["B", 0.0726, 0.3926, 0.8441], ["O", 0.3031, 0.469, 0.8384], ["O", 0.8233, 0.5958, 0.8534], ["O", 0.112, 0.2911, 0.8511], ["O", 0.9777, 0.4131, 0.7964], ["B", 0.4811, 0.0701, 0.8836], ["O", 0.909, 0.124, 0.3257], ["O", 0.388, 0.358, 0.5716], ["O", 0.9059, 0.7612, 0.8087], ["Si", 0.7107, 0.7981, 0.5681], ["O", 0.9889, 0.7947, 0.0257], ["O", 0.5897, 0.5436, 0.1754], ["O", 0.1689, 0.8382, 0.0437], ["B", 0.0671, 0.2458, 0.195], ["O", 0.3863, 0.3054, 0.0124], ["O", 0.7299, 0.3805, 0.1704], ["B", 0.8633, 0.0374, 0.2794], ["O", 0.8423, 0.9454, 0.3306], ["O", 0.1255, 0.4758, 0.8869], ["B", 0.3639, 0.2071, 0.975], ["B", 0.8486, 0.3444, 0.5068], ["O", 0.881, 0.0339, 0.9941], ["B", 0.8484, 0.6981, 0.8761], ["B", 0.435, 0.9363, 0.024], ["O", 0.4406, 0.4486, 0.2381], ["O", 0.9663, 0.5784, 0.3768], ["O", 0.4152, 0.1846, 0.5142], ["B", 0.4408, 0.9371, 0.3747], ["B", 0.8498, 0.9108, 0.4335], ["B", 0.3697, 0.2519, 0.5849], ["O", 0.8365, 0.0504, 0.1738], ["B", 0.8897, 0.5275, 0.4331], ["Si", 0.2205, 0.1236, 0.1211], ["B", 0.8856, 0.8049, 0.7119], ["O", 0.4034, 0.888, 0.2878], ["B", 0.6109, 0.0711, 0.7297], ["O", 0.6127, 0.8769, 0.5959], ["O", 0.4994, 0.023, 0.5649], ["B", 0.4136, 0.8448, 0.1911], ["O", 0.2374, 0.7478, 0.3078], ["O", 0.0011, 0.1162, 0.8782], ["O", 0.3579, 0.7557, 0.1626], ["O", 0.1425, 0.3079, 0.2433], ["Si", 0.8156, 0.5037, 0.9448], ["O", 0.4755, 0.4422, 0.9162], ["B", 0.3654, 0.4313, 0.3149], ["O", 0.1828, 0.1135, 0.7649], ["B", 0.9789, 0.0381, 0.9486], ["B", 0.1938, 0.9589, 0.5886], ["O", 0.7861, 0.7957, 0.6715], ["B", 0.2424, 0.9179, 0.0553], ["B", 0.986, 0.6279, 0.2833], ["O", 0.4499, 0.429, 0.7332], ["O", 0.2827, 0.1828, 0.2178], ["O", 0.7059, 0.5113, 0.0097], ["O", 0.24, 0.8628, 0.5676], ["O", 0.1216, 0.768, 0.4519], ["O", 0.835, 0.88, 0.0947], ["O", 0.9061, 0.2645, 0.5512], ["O", 0.4003, 0.0338, 0.4045], ["B", 0.9221, 0.2487, 0.6565], ["O", 0.0556, 0.7111, 0.2811], ["O", 0.9682, 0.8578, 0.6647], ["O", 0.9633, 0.27, 0.2149], ["O", 0.3511, 0.5065, 0.3919], ["O", 0.2627, 0.0416, 0.61], ["Si", 0.6444, 0.4514, 0.1035], ["B", 0.8911, 0.2217, 0.2788], ["O", 0.309, 0.3404, 0.318], ["O", 0.6954, 0.0902, 0.686], ["B", 0.5428, 0.9281, 0.5324], ["B", 0.7023, 0.5894, 0.5045], ["B", 0.2015, 0.7698, 0.5273], ["O", 0.6642, 0.3964, 0.3447], ["O", 0.4748, 0.896, 0.116], ["O", 0.517, 0.8876, 0.4346], ["B", 0.8804, 0.3628, 0.8033], ["B", 0.4734, 0.3713, 0.9969], ["O", 0.6639, 0.6803, 0.547], ["O", 0.2247, 0.9956, 0.1307], ["O", 0.7407, 0.3473, 0.5121], ["O", 0.9316, 0.9449, 0.4954], ["O", 0.0577, 0.9662, 0.9719], ["O", 0.557, 0.3653, 0.0639], ["O", 0.8059, 0.5871, 0.4688], ["O", 0.8519, 0.29, 0.7298], ["O", 0.3315, 0.9175, 0.9945], ["B", 0.4089, 0.4488, 0.8308], ["B", 0.2466, 0.2772, 0.2585], ["O", 0.9173, 0.5128, 0.0227], ["O", 0.3022, 0.2183, 0.6645], ["B", 0.9813, 0.5484, 0.1023], ["O", 0.5244, 0.0528, 0.7846], ["O", 0.9377, 0.5936, 0.1914], ["B", 0.275, 0.7065, 0.214], ["O", 0.9059, 0.423, 0.4562], ["B", 0.8804, 0.8059, 0.0302], ["B", 0.2487, 0.1246, 0.679], ["B", 0.1906, 0.5644, 0.091], ["B", 0.8503, 0.9867, 0.088], ["O", 0.2759, 0.1537, 0.009], ["O", 0.0965, 0.1638, 0.1287], ["O", 0.2386, 0.6766, 0.5678], ["O", 0.7744, 0.8402, 0.465], ["O", 0.4947, 0.6101, 0.323], ["B", 0.0682, 0.8666, 0.015], ["O", 0.2561, 0.5403, 0.0072], ["B", 0.6795, 0.4126, 0.4511], ["O", 0.8196, 0.7372, 0.9741], ["Si", 0.0769, 0.1789, 0.7966]]}, "structure_after_r2scan": {"lattice_angstrom": [[12.567, -0.124, 0.492], [-0.124, 12.65, 0.202], [0.492, 0.202, 12.991]], "sites_fractional": [["B", 0.9802, 0.9295, 0.5566], ["B", 0.4914, 0.5205, 0.2463], ["B", 0.4323, 0.0681, 0.4878], ["O", 0.0975, 0.5869, 0.0689], ["O", 0.6501, 0.5044, 0.4958], ["B", 0.1361, 0.7279, 0.3552], ["B", 0.3678, 0.4158, 0.6414], ["B", 0.2382, 0.4538, 0.9531], ["O", 0.0844, 0.9645, 0.5488], ["O", 0.4804, 0.1728, 0.9028], ["O", 0.8331, 0.4442, 0.8907], ["B", 0.2908, 0.585, 0.5633], ["O", 0.5157, 0.9904, 0.9436], ["O", 0.3641, 0.6156, 0.4825], ["O", 0.0116, 0.2212, 0.692], ["O", 0.8325, 0.3343, 0.2796], ["O", 0.2417, 0.6272, 0.1717], ["B", 0.3877, 0.5553, 0.4003], ["B", 0.7408, 0.3819, 0.2589], ["O", 0.3025, 0.4978, 0.6234], ["B", 0.096, 0.3413, 0.895], ["O", 0.2935, 0.4539, 0.8577], ["O", 0.8284, 0.6482, 0.8657], ["O", 0.1255, 0.2459, 0.8585], ["O", 0.0109, 0.3943, 0.8637], ["B", 0.5293, 0.0798, 0.8849], ["O", 0.8743, 0.1594, 0.3214], ["O", 0.3802, 0.3343, 0.5757], ["O", 0.8694, 0.8256, 0.8082], ["Si", 0.6995, 0.7985, 0.5704], ["O", 0.984, 0.8054, 0.0234], ["O", 0.5693, 0.549, 0.1725], ["O", 0.1681, 0.8444, 0.006], ["B", 0.0841, 0.2314, 0.1802], ["O", 0.4034, 0.3072, 0.0018], ["O", 0.7149, 0.396, 0.1603], ["B", 0.8386, 0.0673, 0.2833], ["O", 0.8082, 0.9807, 0.3428], ["O", 0.1521, 0.3877, 0.9693], ["B", 0.3994, 0.2065, 0.9703], ["B", 0.839, 0.3575, 0.5285], ["O", 0.8711, 0.0373, 0.0052], ["B", 0.834, 0.7532, 0.8826], ["B", 0.44, 0.9428, 0.0123], ["O", 0.4411, 0.4228, 0.2432], ["O", 0.9713, 0.5575, 0.3736], ["O", 0.4039, 0.1698, 0.5017], ["B", 0.4536, 0.9241, 0.3745], ["B", 0.8328, 0.932, 0.4329], ["B", 0.3588, 0.2287, 0.5781], ["O", 0.8285, 0.0685, 0.1786], ["B", 0.8908, 0.538, 0.4471], ["Si", 0.2381, 0.111, 0.104], ["B", 0.8584, 0.8324, 0.7039], ["O", 0.4335, 0.8745, 0.2876], ["B", 0.6865, 0.0413, 0.754], ["O", 0.5979, 0.8721, 0.6009], ["O", 0.4918, 0.0166, 0.558], ["B", 0.4134, 0.8634, 0.1888], ["O", 0.239, 0.7407, 0.3135], ["O", 0.9705, 0.1046, 0.8592], ["O", 0.3473, 0.7835, 0.1597], ["O", 0.1525, 0.2741, 0.246], ["Si", 0.8252, 0.5524, 0.9528], ["O", 0.4776, 0.4468, 0.8918], ["B", 0.3627, 0.392, 0.318], ["O", 0.1498, 0.0808, 0.7395], ["B", 0.963, 0.0379, 0.9431], ["B", 0.1809, 0.9347, 0.5764], ["O", 0.7703, 0.7867, 0.668], ["B", 0.2476, 0.9119, 0.0298], ["B", 0.992, 0.6212, 0.2875], ["O", 0.4255, 0.4162, 0.7264], ["O", 0.2917, 0.1532, 0.2053], ["O", 0.7119, 0.5489, 0.0193], ["O", 0.2146, 0.8327, 0.5775], ["O", 0.114, 0.7408, 0.4578], ["O", 0.8466, 0.8909, 0.1235], ["O", 0.8823, 0.2777, 0.5828], ["O", 0.4112, 0.0209, 0.3971], ["B", 0.9262, 0.2819, 0.6748], ["O", 0.0581, 0.7075, 0.2897], ["O", 0.9441, 0.8729, 0.643], ["O", 0.9804, 0.2591, 0.1898], ["O", 0.3336, 0.46, 0.3946], ["O", 0.2536, 0.0117, 0.6001], ["Si", 0.6387, 0.4721, 0.097], ["B", 0.8961, 0.2506, 0.2617], ["O", 0.3169, 0.2948, 0.3169], ["O", 0.767, 0.0091, 0.7075], ["B", 0.5345, 0.9203, 0.5345], ["B", 0.7051, 0.5978, 0.5004], ["B", 0.1796, 0.7412, 0.538], ["O", 0.6747, 0.4213, 0.3376], ["O", 0.4642, 0.928, 0.1123], ["O", 0.5159, 0.8746, 0.4428], ["B", 0.9094, 0.3927, 0.8336], ["B", 0.4831, 0.3839, 0.9772], ["O", 0.6568, 0.6816, 0.5442], ["O", 0.2253, 0.9838, 0.1061], ["O", 0.743, 0.3423, 0.4878], ["O", 0.9246, 0.9599, 0.475], ["O", 0.0494, 0.977, 0.9632], ["O", 0.5634, 0.393, 0.0392], ["O", 0.8094, 0.608, 0.4582], ["O", 0.8791, 0.3461, 0.7473], ["O", 0.3456, 0.9099, 0.9775], ["B", 0.3978, 0.4413, 0.8254], ["B", 0.2551, 0.2406, 0.2558], ["O", 0.9224, 0.5694, 0.0239], ["O", 0.287, 0.1873, 0.6549], ["B", 0.9911, 0.586, 0.0976], ["O", 0.6035, 0.0833, 0.8003], ["O", 0.95, 0.5943, 0.1978], ["B", 0.2752, 0.7171, 0.2145], ["O", 0.8967, 0.4499, 0.5102], ["B", 0.8775, 0.8281, 0.0422], ["B", 0.2305, 0.0936, 0.6635], ["B", 0.201, 0.5789, 0.0905], ["B", 0.8476, 0.9971, 0.1045], ["O", 0.3159, 0.1404, 0.0018], ["O", 0.1203, 0.1636, 0.1053], ["O", 0.206, 0.6478, 0.5839], ["O", 0.7657, 0.8529, 0.4713], ["O", 0.462, 0.5889, 0.3229], ["B", 0.0655, 0.8762, 0.9992], ["O", 0.2679, 0.5191, 0.0287], ["B", 0.6894, 0.4208, 0.4408], ["O", 0.8061, 0.7886, 0.981], ["Si", 0.065, 0.1636, 0.7872]]}, "run_times": ["r²SCAN and HSE06 on the channel's crystal in our DFT code (8 atoms): 55 s on 16 vCPUs (Intel Xeon).", "melt, quench and vibrations of the glass with PET-MAD, 6 runs (130 atoms): 2,673 to 3,858 s each on 4 vCPUs (AMD EPYC).", "r²SCAN relaxation of the glass in our DFT code, 6 runs (130 atoms): 301 to 851 s each on 16 vCPUs (AMD EPYC).", "levels of the glass in our DFT code, once with HSE06 and twice with dielectric-dependent PBE0, 6 runs (130 atoms): 257 to 444 s each on 16 vCPUs (AMD EPYC).", "melt and quench of the insulator on the channel with PET-MAD, 10 runs (267 atoms): 595 to 1,509 s each on 16 vCPUs (AMD EPYC, Intel Xeon).", "r²SCAN relaxation of the stack in our DFT code, 10 runs (267 atoms): 287 to 730 s each on 16 vCPUs (AMD EPYC, Intel Xeon)."]}